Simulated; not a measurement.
{"material": "amorphous SiO₂/largely crystalline HfO₂ with an oxide layer of 50% Dy and 50% Lu", "family": "dipole layers between amorphous silica and largely crystalline hafnia", "design": {"dopant": "Lu", "codopant": "Dy", "share": 50}, "added_cations_1e14_per_cm2": {"Dy": 3.63, "Lu": 3.63}, "method": "Learned potentials made this structure. NEP89 quenched the two films, and PET-MAD relaxed them, and then, with every mass set to 25 u, melted the middle of the stack at 5000 K, held it at 3200 K for 4.5 ps, cooled it to 1400 K in 9 ps and then to 100 K, and relaxed it. r²SCAN in our DFT code at 500 eV (PAW, Γ point, dipole correction) then relaxed it for up to 12 steps, towards 0.12 eV/Å. Atoms tagged 0 stayed where the potentials put them, and those tagged 2 moved as one body. The undoped stacks' and crystalline oxides' values were calculated beforehand in our DFT code, with the same PAW files. A threshold shift is the vacuum step of a blank, which is the same stack with a layer of HfO₂, less this stack's. The learned potential is poor for open 4f shells, so it melted Y in place of Dy, and only the DFT relaxation tells the two apart. There Dy is trivalent, with its 4f electrons held in the core, so their levels are left out of the gap.", "check_against_measurements": "This method missed its check: for six elements, differences between mean shifts were 0.32 V off, where 0.25 was allowed and predicting no change gives 0.44. That supports a large change's direction, and not its size. The other quantities are unchecked. Measured with Dy alone, in other stacks: about −0.25 V from a 1 nm cap, of which an unknown share reached the interface (Van Elshocht et al., Journal of Vacuum Science and Technology B 27, 209, 2009). No measured shift was compared for Lu.", "limits": "There is no silicon channel, gate metal or fixed charge, and the layer was put at the interface by hand. The potentials have no explicit long-range electrostatics. PET-MAD's energies favour large dipoles more than r²SCAN's do, so it probably exaggerates differences between layers. The slab's free faces can set its gap. The melt's height is fixed by an assumed volume for each oxide, which the added thickness mostly repeats.", "note": "This is one small glass. Its step scatters from glass to glass by 0.6 to 1.2 V, depending on the layer, so only the mean of many is a prediction. A state's shares are as our DFT code divides it among the atoms, and another division would give other shares.", "caution": "Some of these results are doubtful; see the notes after them.", "zero_of_the_shifts": "The blank only adds HfO₂ to HfO₂, which should shift nothing, yet its vacuum step lies 0.26 ± 0.05 V from that of the stack with no layer, for an unknown cause. So the zero of these shifts is unsure by about that much, and those from the blank were mostly more negative than the measured ones.", "threshold_shift_of_all_cells_V": {"mean": -0.386, "standard_error": 0.072, "cells": 128, "mean_from_the_stack_with_no_layer": -0.121}, "r2SCAN": {"vacuum_step_hafnia_less_silica_eV": -0.844, "slab_gap_eV": 3.772, "highest_filled_state_shares": {"O": 0.94, "Si": 0.0, "Hf": 0.02, "Dy": 0.01, "Lu": 0.02}, "lowest_empty_state_shares": {"O": 0.4, "Si": 0.0, "Hf": 0.6, "Dy": 0.0, "Lu": 0.0}, "threshold_shift_V": 0.07, "largest_force_left_eV_per_angstrom": 0.908, "dopants": {"Dy": {"effective_coordination_number": 5.43, "oxygen_bond_angstrom": 2.25, "share_of_its_oxygens_on_Si": 0.25, "share_of_its_oxygens_on_Hf": 0.8}, "Lu": {"effective_coordination_number": 5.66, "oxygen_bond_angstrom": 2.243, "share_of_its_oxygens_on_Si": 0.7, "share_of_its_oxygens_on_Hf": 0.4}}, "Si_O_Si_bridges": 40, "oxygens_on_one_Si": 16, "O_O_bonds": 0}, "structure_from_the_learned_potentials": {"cell_angstrom": [10.5, 10.5, 29.0], "elements": "O O O O O O Si O O O O Si O Si O O O O O O Si Si O O O Si O O Si Si O O Si O O O Si Si O O O Si O Si O Si O O O O O Si Si Si O O Si Si O Si O Si O Si O O O Si O O O Si O O O Hf O O O Hf Hf Hf O O O Hf Hf O O O O O O O O O O O Hf O O Hf O Hf O Hf O O Hf Hf O O Hf O O Hf Hf Hf O O O O O Hf Hf Hf O O O O O O Hf O O O Hf Hf O O Hf Hf O O O O O O O O O O Dy O Dy Dy Lu Lu O Lu O O Dy Lu", "tags": "10001101011011010100010001101011110100110100101110011000110110110010001012112222121121221212222111111221211221212112211222212111121221121112221211111111111111111111", "positions_angstrom": [[10.418, 5.576, 12.711], [0.661, 9.747, 8.209], [6.392, 0.08, 5.944], [7.056, 6.276, 7.834], [2.837, 2.437, 14.86], [6.563, 4.466, 9.699], [3.548, 4.322, 8.456], [1.458, 0.533, 13.346], [1.014, 5.761, 5.586], [1.792, 9.569, 11.007], [6.061, 9.389, 10.887], [2.032, 4.522, 5.885], [4.661, 7.212, 11.498], [7.323, 9.249, 9.826], [0.21, 8.219, 6.091], [8.79, 2.336, 9.538], [8.786, 9.761, 6.934], [3.594, 5.484, 9.617], [6.623, 9.384, 8.359], [3.448, 2.837, 9.103], [7.683, 5.137, 8.765], [0.547, 8.083, 14.928], [4.848, 4.446, 7.487], [6.923, 8.059, 6.009], [3.56, 4.6, 5.233], [10.368, 5.956, 9.495], [4.928, 4.618, 11.704], [0.083, 6.417, 7.998], [1.486, 10.323, 9.569], [8.781, 2.547, 7.959], [8.152, 0.091, 10.282], [1.399, 8.478, 13.554], [10.035, 2.973, 16.101], [5.442, 7.75, 15.328], [0.452, 0.403, 5.831], [2.553, 5.681, 12.078], [10.4, 6.648, 6.388], [6.131, 1.59, 6.512], [0.777, 4.753, 10.203], [9.946, 9.538, 12.179], [1.228, 3.154, 5.436], [1.005, 5.705, 11.547], [7.602, 1.926, 7.071], [0.953, 1.858, 6.397], [0.415, 7.03, 10.672], [5.069, 4.354, 5.88], [8.837, 5.633, 9.806], [8.206, 8.016, 10.208], [7.548, 4.437, 12.207], [2.431, 1.623, 7.007], [10.278, 2.245, 7.451], [1.419, 1.831, 14.317], [9.33, 1.202, 10.566], [3.51, 1.493, 8.199], [5.62, 2.829, 5.56], [5.017, 1.381, 7.665], [5.657, 8.342, 12.124], [6.357, 3.952, 11.26], [8.871, 6.285, 5.901], [3.989, 5.773, 11.176], [0.379, 0.932, 10.115], [7.275, 6.494, 6.242], [7.037, 7.908, 12.866], [1.012, 9.694, 12.491], [2.263, 4.556, 7.497], [8.531, 4.134, 7.827], [6.088, 2.369, 11.273], [10.399, 9.663, 6.764], [6.222, 5.468, 5.488], [3.064, 0.186, 9.008], [8.842, 3.193, 15.069], [7.186, 9.444, 6.823], [4.046, 0.293, 16.157], [3.99, 10.142, 23.754], [4.129, 3.663, 19.749], [0.721, 10.387, 17.71], [9.227, 2.495, 21.753], [7.487, 7.701, 23.709], [7.492, 10.144, 23.757], [5.738, 3.742, 23.337], [9.104, 2.198, 19.45], [7.489, 1.084, 22.232], [5.393, 9.305, 18.547], [7.562, 8.97, 19.882], [3.988, 2.449, 23.704], [0.876, 5.629, 17.306], [3.993, 6.329, 22.231], [9.24, 10.465, 21.943], [2.18, 6.87, 18.13], [3.987, 4.892, 23.762], [9.257, 0.591, 18.126], [2.233, 2.488, 21.752], [0.493, 4.888, 23.767], [9.235, 7.742, 21.751], [5.742, 10.466, 21.94], [7.527, 3.587, 19.485], [5.99, 1.11, 14.283], [1.068, 6.649, 15.476], [5.81, 2.566, 19.591], [7.531, 6.41, 20.004], [3.969, 6.933, 20.105], [5.742, 8.994, 23.329], [5.735, 2.492, 21.749], [5.907, 7.684, 19.63], [7.488, 4.893, 23.766], [9.184, 7.66, 19.477], [9.596, 6.132, 18.006], [0.483, 2.446, 23.707], [9.237, 3.743, 23.341], [4.012, 0.231, 18.168], [5.741, 5.213, 21.947], [4.672, 4.461, 14.465], [7.49, 6.332, 22.237], [0.201, 9.065, 19.204], [2.508, 9.482, 18.498], [2.243, 8.991, 23.33], [0.493, 6.326, 22.234], [5.282, 5.766, 15.809], [5.695, 6.475, 18.02], [2.249, 7.738, 21.745], [7.482, 2.45, 23.71], [3.997, 7.699, 23.702], [9.241, 5.216, 21.954], [1.959, 7.957, 19.703], [3.989, 1.08, 22.229], [2.284, 2.616, 19.607], [0.444, 6.689, 20.193], [7.447, 1.127, 20.029], [1.71, 4.252, 18.678], [0.498, 7.697, 23.701], [5.81, 1.376, 17.958], [2.241, 5.21, 21.944], [9.24, 8.995, 23.334], [0.48, 1.64, 20.054], [5.582, 4.051, 17.161], [0.491, 10.138, 23.76], [7.384, 10.131, 18.197], [5.293, 9.782, 15.038], [4.002, 1.183, 20.036], [2.238, 10.462, 21.941], [0.488, 1.078, 22.234], [2.239, 3.742, 23.337], [3.24, 5.37, 16.362], [5.742, 7.741, 21.745], [0.887, 3.121, 13.488], [0.407, 1.58, 15.691], [8.976, 1.73, 12.054], [9.477, 3.166, 17.648], [8.35, 8.358, 17.656], [6.95, 9.867, 16.164], [4.948, 9.45, 13.068], [0.703, 4.119, 15.969], [7.606, 5.09, 17.893], [7.308, 5.824, 15.849], [3.806, 5.35, 18.475], [4.946, 2.51, 15.574], [7.751, 7.868, 15.648], [9.272, 3.651, 13.082], [9.489, 7.932, 14.45], [9.062, 7.615, 12.138], [0.668, 9.222, 16.131], [2.211, 1.418, 17.979], [6.762, 0.761, 12.27], [2.395, 4.621, 14.52]]}, "structure_after_r2SCAN": {"cell_angstrom": [10.5, 10.5, 29.0], "elements": "O O O O O O Si O O O O Si O Si O O O O O O Si Si O O O Si O O Si Si O O Si O O O Si Si O O O Si O Si O Si O O O O O Si Si Si O O Si Si O Si O Si O Si O O O Si O O O Si O O O Hf O O O Hf Hf Hf O O O Hf Hf O O O O O O O O O O O Hf O O Hf O Hf O Hf O O Hf Hf O O Hf O O Hf Hf Hf O O O O O Hf Hf Hf O O O O O O Hf O O O Hf Hf O O Hf Hf O O O O O O O O O O Dy O Dy Dy Lu Lu O Lu O O Dy Lu", "tags": "10001101011011010100010001101011110100110100101110011000110110110010001012112222121121221212222111111221211221212112211222212111121221121112221211111111111111111111", "positions_angstrom": [[10.906, 4.971, 12.718], [0.661, 9.747, 8.209], [6.392, 0.08, 5.944], [7.056, 6.276, 7.834], [2.442, 1.881, 14.855], [6.662, 4.45, 9.792], [3.548, 4.322, 8.456], [1.321, -0.106, 13.283], [1.014, 5.761, 5.586], [1.636, 9.286, 10.866], [6.065, 9.742, 10.95], [2.032, 4.522, 5.885], [4.954, 7.256, 10.957], [7.257, 9.32, 9.836], [0.21, 8.219, 6.091], [8.814, 2.304, 9.53], [8.786, 9.761, 6.934], [3.682, 5.481, 9.544], [6.623, 9.384, 8.359], [3.448, 2.837, 9.103], [7.683, 5.137, 8.765], [0.234, 7.395, 14.623], [4.848, 4.446, 7.487], [6.923, 8.059, 6.009], [3.56, 4.6, 5.233], [10.424, 5.867, 9.465], [5.13, 4.799, 11.784], [0.083, 6.417, 7.998], [1.512, 10.24, 9.551], [8.781, 2.547, 7.959], [8.343, -0.026, 10.182], [1.12, 7.843, 13.286], [9.466, 2.244, 15.734], [5.027, 7.137, 14.846], [0.452, 0.403, 5.831], [2.753, 5.742, 11.877], [10.4, 6.648, 6.388], [6.131, 1.59, 6.512], [0.931, 4.686, 10.03], [9.72, 9.131, 12.08], [1.228, 3.154, 5.436], [1.194, 5.544, 11.45], [7.602, 1.926, 7.071], [0.953, 1.858, 6.397], [0.348, 6.84, 10.765], [5.069, 4.354, 5.88], [8.879, 5.63, 9.784], [7.766, 7.866, 10.193], [7.814, 4.98, 12.219], [2.431, 1.623, 7.007], [10.278, 2.245, 7.451], [1.134, 1.215, 14.166], [9.439, 1.141, 10.473], [3.51, 1.493, 8.199], [5.62, 2.829, 5.56], [5.017, 1.381, 7.665], [5.505, 8.462, 11.891], [6.609, 4.195, 11.442], [8.871, 6.285, 5.901], [4.173, 5.851, 11.039], [0.493, 0.924, 10.076], [7.275, 6.494, 6.242], [6.76, 8.118, 12.879], [0.8, 9.173, 12.335], [2.263, 4.556, 7.497], [8.531, 4.134, 7.827], [6.625, 2.624, 11.805], [10.399, 9.663, 6.764], [6.222, 5.468, 5.488], [3.064, 0.186, 9.008], [8.311, 2.251, 14.616], [7.186, 9.444, 6.823], [3.629, -0.437, 15.725], [3.514, 9.346, 23.312], [3.576, 2.883, 19.452], [0.26, 9.679, 17.393], [8.751, 1.7, 21.31], [7.01, 6.906, 23.266], [7.016, 9.349, 23.314], [5.262, 2.947, 22.894], [8.615, 1.434, 19.06], [7.013, 0.289, 21.789], [4.925, 8.515, 18.079], [7.08, 8.216, 19.494], [3.512, 1.653, 23.261], [0.373, 4.874, 16.975], [3.517, 5.533, 21.788], [8.764, 9.669, 21.5], [1.72, 6.083, 17.752], [3.511, 4.096, 23.32], [8.789, -0.156, 17.712], [1.757, 1.693, 21.309], [0.017, 4.093, 23.324], [8.758, 6.947, 21.309], [5.266, 9.67, 21.497], [7.102, 2.824, 19.15], [5.656, 0.594, 14.046], [0.756, 6.005, 15.226], [5.327, 1.867, 19.061], [7.036, 5.641, 19.567], [3.508, 6.169, 19.684], [5.266, 8.198, 22.886], [5.259, 1.697, 21.306], [5.438, 6.942, 19.197], [7.012, 4.098, 23.324], [8.71, 6.921, 19.072], [9.102, 5.39, 17.613], [0.007, 1.651, 23.265], [8.76, 2.948, 22.899], [3.555, -0.561, 17.73], [5.265, 4.418, 21.504], [4.309, 3.776, 14.194], [7.013, 5.536, 21.794], [-0.27, 8.308, 18.844], [2.045, 8.719, 18.126], [1.767, 8.195, 22.887], [0.017, 5.53, 21.792], [4.815, 5.263, 15.419], [5.188, 5.736, 17.563], [1.773, 6.942, 21.302], [7.006, 1.655, 23.267], [3.52, 6.904, 23.26], [8.765, 4.421, 21.512], [1.481, 7.186, 19.289], [3.513, 0.284, 21.787], [1.824, 1.817, 19.184], [-0.029, 5.89, 19.752], [6.967, 0.357, 19.562], [1.21, 3.434, 18.211], [0.022, 6.901, 23.259], [5.37, 0.557, 17.492], [1.765, 4.415, 21.502], [8.764, 8.2, 22.892], [0.018, 0.803, 19.612], [5.111, 3.16, 17.234], [0.015, 9.342, 23.318], [6.914, 9.405, 17.796], [4.962, 9.215, 14.604], [3.542, 0.405, 19.565], [1.762, 9.667, 21.498], [0.012, 0.283, 21.791], [1.763, 2.947, 22.894], [2.865, 4.636, 16.037], [5.266, 6.946, 21.302], [0.73, 2.464, 13.22], [-0.013, 0.951, 15.409], [9.153, 1.61, 11.972], [8.946, 2.452, 17.261], [7.836, 7.573, 17.278], [6.634, 9.186, 15.741], [4.297, 9.009, 12.762], [-0.065, 3.569, 15.426], [7.113, 4.374, 17.594], [6.799, 5.102, 15.504], [3.342, 4.552, 18.132], [4.534, 1.884, 15.376], [7.362, 7.191, 15.233], [9.278, 3.467, 13.072], [9.185, 7.187, 14.129], [8.718, 7.184, 11.92], [0.242, 8.552, 15.791], [1.776, 0.641, 17.55], [7.178, 0.718, 12.503], [2.0, 4.034, 14.202]]}, "notes_on_the_results": {"known_limit": "Where our DFT code holds a lanthanide's 4f shell in the core, it uses pslibrary's PAW files with an added f projector. That projector was set by agreement with VASP, so a repeat in VASP isn't wholly independent. "}, "run_times": ["melt and quench of 2 cells with the learned potential PET-MAD, 64 runs (164 atoms): 3,044 to 5,144 s each on 4 vCPUs (AMD EPYC).", "r²SCAN relaxation in our DFT code, 128 runs (164 atoms): 127 to 1,263 s each on 16 vCPUs (AMD EPYC, Intel Xeon).", "HSE06 single point in our DFT code, 4 runs (164 atoms): 567 to 900 s each on 16 vCPUs (AMD EPYC)."]}